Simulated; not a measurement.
{"formula": "SrMg2Ag3", "space_group": "P6/mmm", "property": "relaxed structure and formation energy", "method": {"name": "r²SCAN", "program": "dft", "known_error": "On alloys and other crystals with few anions or none in our tests, it missed measured formation enthalpies by 0.05 eV per atom and volumes by 1.5% on average. Its competing phases and elements may have used any of our builds. Put on one zero, their energies agreed within 0.13 meV per atom in nine of ten, but about one magnetic run in fifty ended in another state."}, "notes": ["A learned potential took the relaxation's first steps, and DFT finished it. No distortion of lower symmetry was looked for, except any that an order of spins or orbitals brings, so the crystal may be unstable against one.", "The hull is built from a list of measured and predicted phases of these elements, in the same method. Most of those were relaxed by a learned potential and then loosely by DFT, which in a few left the potential's cell as it was.", "In our tests the cohesive energies of 22 transition metals missed by 0.4 eV per atom on average, and a compound carries its elements' errors in proportion.", "The states at the Fermi level are averaged over about 0.1 eV.", "The formation energy is relative to fcc Sr (ferromagnetic in r²SCAN, unlike the real metal; the moments lower that metal by about 8 meV per Sr atom), hcp Mg and fcc Ag.", "Our list of phases has no other structure of this formula, so none was compared."], "structure": {"cell": {"a": 5.953, "c": 4.452}, "sites": [["Sr", "1a", 0, 0, 0], ["Mg", "2c", "1/3", "2/3", 0], ["Ag", "3g", 0.5, 0, 0.5]], "relaxed_in": "r²SCAN", "before_relaxation": {"source": "a calculated one from the Alexandria database", "space_group": "P6/mmm", "cell": {"a": 6.002, "c": 4.499}, "sites": [["Sr", "1a", 0, 0, 0], ["Mg", "2c", "1/3", "2/3", 0], ["Ag", "3g", 0.5, 0, 0.5]]}}, "values": {"formation_energy_eV_per_atom": -0.19, "energy_above_hull_meV_per_atom": 47, "cohesive_energy_eV_per_atom": 2.49, "band_gap_eV": 0.0, "states_at_fermi_level_per_eV_per_atom": 0.41, "unenhanced_sommerfeld_coefficient_mJ_per_K2_per_mol_of_atoms": 0.97, "density_g_per_cm3": 5.59, "volume_Å3_per_atom": 22.77, "magnetic_order": "none", "dimensions_of_bonding": 3, "is_polar": false, "nearest_neighbours_Å": {"Mg–Ag": 2.81, "Sr–Mg": 3.44}, "neighbours": {"Sr": "6 Mg at 3.44 Å, 12 Ag at 3.72 Å and 2 Sr at 4.45 Å", "Mg": "6 Ag at 2.81 Å, 3 Mg at 3.44 Å and 3 Sr at 3.44 Å", "Ag": "4 Mg at 2.81 Å, 4 Ag at 2.98 Å and 4 Sr at 3.72 Å [icosahedron]"}, "lowest_mixture_of_other_formulas": [{"formula": "MgAg", "space_group": "Pm-3m", "share_of_atoms": 0.667, "formation_energy_eV_per_atom": -0.211, "structure_is_from": "the Materials Project"}, {"formula": "SrAg", "space_group": "Pnma", "share_of_atoms": 0.333, "formation_energy_eV_per_atom": -0.289, "structure_is_from": "the Materials Project"}], "energy_above_that_mixture_meV_per_atom": 47}, "notes_on_the_results": {"notes": ["No lower state came from starting with parallel spins."]}, "run_times": {"relaxation_and_ground_state": ["The learned potential PET-MAD, first guess at the structure, which DFT may not use (6 atoms): 13 s on 4 vCPUs (AMD EPYC).", "r²SCAN single point, 5 runs (6 atoms): from 7 s (288 k-points, light settings) to 15 s (891 k-points) on 4 vCPUs (AMD EPYC), summing to 51 s.", "r²SCAN relaxation (6 atoms, 441 k-points, 6 steps): 11 s on 4 vCPUs (AMD EPYC).", "r²SCAN single point with band energies (6 atoms, 441 k-points, bands at 152 k-points): 12 s on 4 vCPUs (AMD EPYC).", "Together these used 5.8 vCPU-minutes."]}}